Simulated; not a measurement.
{"formula": "Rh5Ir4Pt", "space_group": "P4/mmm", "property": "plasma frequency and Fermi velocity", "method": {"name": "r²SCAN", "program": "The DFT code and BoltzTraP2 26.3.1", "known_error": "In our tests on 28 metals, its plasma frequencies missed the measured ones by 13% in the median and were mostly too high, most of all in the magnets Fe and FeSn, at 1.7 and 2.6 times the measured."}, "notes": ["BoltzTraP2 interpolated the bands from 6755 irreducible k-points. The sums over the Fermi surface are at 300 K, without spin–orbit coupling. The plasma frequency is Drude's, unscreened. All electrons are taken to have one mean free path λ, which isn't calculated. Correlations that make electrons heavier are left out."], "values": {"plasma_frequency_eV": 7.85, "rms_fermi_velocity_1e5_m_per_s": 5.5, "resistivity_times_mean_free_path_1e-16_ohm_m2": 4.66, "lowest_plasma_frequency_eV": 6.53, "highest_plasma_frequency_eV": 8.44, "resistivity_times_mean_free_path_along_best_axis_1e-16_ohm_m2": 4.03, "resistivity_times_mean_free_path_along_worst_axis_1e-16_ohm_m2": 6.81}, "structure": {"cell": {"a": 2.704, "c": 19.224}, "sites": [["Rh", "1a", 0, 0, 0], ["Rh", "2g", 0, 0, 0.1989], ["Rh", "2g", 0, 0, 0.3954], ["Ir", "2h", 0.5, 0.5, 0.0992], ["Ir", "2h", 0.5, 0.5, 0.2989], ["Pt", "1d", 0.5, 0.5, 0.5]], "relaxed_in": "r²SCAN", "starting_structure": "a calculated one from the Alexandria database"}, "ground_state": {"method": "r²SCAN", "program": "dft", "energy_above_hull_meV_per_atom": 9, "magnetic_order": "none"}, "notes_on_the_results": {"notes": ["The plasma frequency is 8.44 eV in the ab plane and 6.53 along c, with a root mean square of 7.85. On their own k-mesh, these sums have 1.10 states per eV and atom at the Fermi level.", "The resistivity times λ is 4.03 × 10⁻¹⁶ Ω m² in the ab plane and 6.81 along c, with a harmonic mean of 4.66."]}, "run_times": {"this_property": ["r²SCAN single point with band energies (10 atoms, 324 k-points, bands at 77 k-points): 20 s on 4 vCPUs (AMD EPYC).", "r²SCAN single point with band energies, 22 runs (10 atoms, 324 k-points): from 11 s (bands at 165 k-points) to 28 s (bands at 750 k-points) on 16 vCPUs (AMD EPYC), summing to 7.2 min.", "BoltzTraP2, band interpolation and Boltzmann transport, 5 runs (10 atoms, 23 bands): from 13 s (77 irreducible k-points) to 87 s (2,500 irreducible k-points) on 4 vCPUs (AMD EPYC), summing to 2.7 min.", "BoltzTraP2, band interpolation and Boltzmann transport (10 atoms, 23 bands, 6,755 irreducible k-points): 3.8 min on 32 vCPUs (AMD EPYC).", "Together these used 4.1 vCPU-hours."]}}